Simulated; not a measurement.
{"material": "amorphous Ge₆Se₉₄", "family": "selector and phase-change alloys", "design": {"base": "Se", "second": "Ge", "second_percent": 6, "third": null, "third_percent": 0, "fourth": null, "fourth_percent": 0}, "nominal_atomic_percent": {"Ge": 6.0, "Se": 94.0}, "method": "One cell of this glass, which learned potentials quenched from the melt and DFT then relaxed. One cell's values scatter about the glass's. The melts were cooled under a load, which was chosen to bring six trial glasses near their measured densities. So fast a quench leaves more disorder than a real glass has, and the composition may really crystallise or unmix. VASP then calculated the cells in r²SCAN+rVV10 at one k-point, without spin. A learned potential proposes how the ions follow a strain or a field, and directions in which it slides are pinned. That can leave one cell's modulus a fifth too high. The moduli are Voigt's averages, an upper bound. Neighbours are counted within 0.4 Å of the sum of their covalent radii but not across four-membered rings, and their means are over the atoms. The mean bond length averages each kind of bond's median. The formation energy is from the elements' crystals and molecules, with no correction. The electrons' responses are plain r²SCAN's. The spectrum is of independent electrons on a finer mesh, with the empty bands raised by HSE06's shift. Tauc's line is fitted where α is 100,000 to 400,000 per cm. The index is at 1550 nm, from that spectrum alone. The index leaves out the defects' absorption, below the Tauc gap or under 0.25 eV in r²SCAN. A nearly gapless cell's index can be a fifth from the others'.", "check_against_measurements": {"summary": "Against measurements on chalcogenide films and glasses, this method's mean error, and its root-mean-square error in a change, were: density 3% low and 4% (32 cases, and 1 with no value); Young's modulus 14% low and 20% (32 cases); index 7% high and 11% (18 cases); dielectric constant κ 4% high and 24% (8 cases, and 2 with no value); Tauc gap 22% low and 29% (27 cases). Over amorphous materials of all sorts, they were 1% high and 2% for 50 bond lengths, and 1% high and 13% for 53 coordination numbers. Between like materials the Tauc gap did no better than predicting no change. There were too few cases to judge dielectric constant κ. No formation energy or thermal conductivity was compared.", "properties": {"density": {"bar": "met", "least_change_taken_as_resolved": "10%"}, "Young's modulus": {"bar": "missed, with an error in a change of 20%, against a bar of 13% and 44% for predicting no change", "least_change_taken_as_resolved": "22%"}, "refractive index": {"bar": "missed, with an error in a change of 11%, against a bar of 3.5% and 22% for predicting no change", "least_change_taken_as_resolved": "13%"}, "mean bond length": {"bar": "missed, with an error in a change of 2.7% among films, against a bar of 2% and 22% for predicting no change", "least_change_taken_as_resolved": "4%"}, "mean coordination number": {"bar": "missed, with an error in a change of 13% (15% among films), against a bar of 10% and 69% for predicting no change", "least_change_taken_as_resolved": "17%"}}, "failed": {"Tauc gap, between like materials": "an error in a change of 29%, against a bar of 9% and 24% for predicting no change"}}, "atoms_in_the_cell": {"Ge": 6, "Se": 94}, "density_g_per_cm3": 4.128, "youngs_modulus_gpa": 10.544, "mean_coordination": 2.12, "mean_bond_length_angstrom": 2.362, "formation_energy_ev_per_atom": 0.037, "bulk_modulus_gpa": 10.193, "shear_modulus_gpa": 3.971, "failures": [], "structure_from_the_learned_potential": {"cubic_cell_side_angstrom": 14.663, "positions_angstrom": {"Ge": [[8.555, 0.134, 1.767], [14.237, 1.796, 4.127], [9.761, 4.967, 10.77], [8.073, 5.815, 7.493], [13.184, 1.694, 11.639], [3.071, 4.495, 10.79]], "Se": [[1.307, 7.991, 0.378], [4.94, 10.697, 3.121], [12.245, 2.314, 13.736], [13.727, 11.901, 7.593], [7.277, 8.947, 14.035], [1.018, 1.887, 0.978], [5.394, 0.779, 5.715], [7.764, 1.127, 9.891], [1.165, 9.183, 6.567], [14.462, 13.471, 12.943], [13.984, 14.032, 8.601], [0.989, 6.099, 4.856], [8.137, 13.096, 3.383], [10.288, 14.3, 0.195], [9.238, 1.437, 11.69], [6.105, 6.998, 6.832], [9.622, 3.576, 1.736], [8.334, 4.043, 5.914], [2.917, 14.05, 13.893], [0.912, 4.176, 11.739], [6.012, 12.118, 14.599], [1.682, 2.386, 3.214], [11.229, 9.969, 12.96], [3.586, 4.264, 6.003], [2.974, 6.745, 9.939], [10.195, 9.803, 1.593], [0.173, 11.219, 12.512], [11.521, 11.475, 6.88], [14.111, 2.453, 6.403], [4.843, 3.623, 2.476], [6.796, 0.959, 0.4], [12.45, 14.105, 11.783], [8.53, 5.516, 2.346], [8.938, 12.481, 9.461], [7.69, 9.997, 5.392], [3.105, 1.62, 14.657], [7.143, 7.8, 4.877], [2.466, 7.227, 6.324], [12.469, 2.871, 2.964], [13.813, 5.867, 6.268], [11.988, 4.75, 9.962], [14.399, 9.685, 0.833], [2.411, 12.157, 5.661], [4.297, 7.96, 11.447], [11.345, 11.729, 4.553], [7.944, 9.288, 1.599], [1.337, 10.329, 4.552], [9.969, 2.904, 7.164], [3.183, 4.703, 1.1], [6.401, 8.286, 10.469], [11.687, 7.705, 12.771], [12.12, 4.643, 13.951], [7.678, 4.894, 9.619], [4.129, 5.785, 13.893], [4.484, 8.359, 2.587], [9.995, 10.379, 9.562], [0.911, 1.793, 11.75], [13.762, 13.753, 1.747], [1.55, 11.027, 10.607], [10.143, 13.743, 4.469], [11.932, 10.682, 10.812], [6.82, 11.965, 10.357], [4.823, 4.135, 12.343], [5.12, 4.967, 4.364], [2.497, 13.92, 4.135], [5.793, 13.948, 7.475], [3.626, 11.762, 11.36], [5.431, 10.791, 5.355], [13.34, 8.965, 2.813], [5.045, 3.501, 7.794], [3.578, 13.66, 8.312], [3.277, 2.769, 9.124], [9.872, 7.312, 7.697], [8.954, 3.62, 12.564], [9.071, 0.897, 7.914], [12.377, 2.501, 9.54], [9.868, 7.291, 11.26], [7.837, 6.674, 13.683], [6.756, 5.595, 0.781], [4.82, 14.222, 3.785], [13.783, 14.121, 4.104], [6.23, 10.116, 9.026], [8.735, 1.972, 3.258], [11.727, 12.754, 1.207], [13.269, 5.06, 2.756], [3.535, 8.782, 0.512], [14.014, 5.232, 0.51], [0.749, 0.733, 7.339], [3.627, 14.008, 10.614], [3.85, 12.709, 0.849], [11.422, 7.784, 2.155], [6.645, 13.983, 13.401], [12.746, 7.995, 6.019], [10.564, 7.5, 5.408]]}}, "structure_relaxed_by_dft": {"cubic_cell_side_angstrom": 14.676, "positions_angstrom": {"Ge": [[8.591, 0.313, 1.523], [14.202, 1.639, 4.134], [9.644, 5.037, 10.816], [7.986, 5.772, 7.48], [13.31, 1.906, 11.664], [3.037, 4.769, 10.723]], "Se": [[1.392, 8.117, 0.601], [4.769, 10.782, 3.404], [12.179, 2.477, 13.652], [13.423, 11.807, 6.932], [7.368, 8.961, 14.147], [1.059, 1.649, 0.998], [5.75, 0.63, 5.574], [7.858, 1.142, 9.831], [1.075, 8.949, 6.97], [14.588, 13.684, 13.109], [13.334, 13.694, 8.369], [1.064, 6.049, 4.936], [7.787, 13.083, 2.744], [10.153, 14.409, 14.49], [9.325, 1.555, 11.622], [6.039, 7.0, 6.843], [9.822, 3.582, 1.608], [8.236, 4.016, 5.865], [2.9, 13.631, 13.98], [0.839, 4.607, 11.618], [6.317, 12.458, 14.409], [1.731, 1.912, 3.299], [11.383, 10.012, 12.979], [3.54, 4.053, 6.015], [3.042, 7.044, 9.928], [10.396, 9.631, 1.369], [0.328, 11.428, 12.586], [11.218, 11.172, 6.444], [14.096, 2.304, 6.416], [4.842, 3.539, 2.493], [6.825, 1.438, 0.375], [12.701, 14.272, 11.763], [8.626, 5.433, 2.314], [9.153, 12.521, 9.56], [7.766, 9.873, 5.256], [3.093, 1.205, 14.659], [7.145, 7.632, 4.862], [2.413, 7.03, 6.632], [12.65, 3.025, 2.982], [13.78, 5.731, 6.148], [11.861, 4.872, 9.971], [14.645, 9.927, 1.158], [2.515, 11.973, 6.307], [4.238, 8.201, 11.585], [10.741, 11.744, 4.229], [8.099, 9.215, 1.66], [1.448, 10.213, 5.047], [9.981, 2.978, 7.055], [3.126, 4.442, 1.102], [6.426, 8.297, 10.714], [11.711, 7.757, 12.612], [12.355, 4.822, 13.889], [7.611, 4.834, 9.612], [4.034, 5.77, 14.063], [4.634, 8.429, 2.744], [10.407, 10.525, 9.521], [0.968, 2.256, 12.009], [13.441, 13.683, 1.746], [1.338, 11.313, 10.472], [9.049, 13.412, 4.692], [12.237, 10.887, 10.927], [7.227, 11.841, 10.709], [4.693, 4.26, 12.346], [4.882, 4.998, 4.349], [2.459, 13.8, 4.805], [5.932, 13.993, 7.472], [3.6, 11.726, 10.792], [5.573, 10.673, 5.577], [13.46, 9.072, 3.008], [5.073, 3.426, 7.803], [3.666, 14.34, 8.226], [3.284, 2.908, 9.19], [9.795, 7.273, 7.604], [8.82, 3.654, 12.584], [9.215, 0.952, 7.893], [12.502, 2.666, 9.558], [9.795, 7.394, 11.185], [7.734, 6.656, 13.693], [6.755, 5.587, 0.86], [4.661, 13.969, 3.939], [13.261, 14.135, 4.084], [6.484, 10.104, 9.253], [9.409, 1.813, 3.166], [11.398, 12.816, 1.019], [13.697, 5.096, 2.638], [3.645, 8.799, 0.675], [14.358, 5.088, 0.359], [0.309, 0.461, 7.595], [3.779, 14.078, 10.521], [4.162, 12.461, 0.84], [11.721, 7.767, 2.081], [6.451, 14.496, 13.361], [12.717, 7.877, 6.013], [10.536, 7.375, 5.33]]}}, "run_times": ["melt and quench on a learned NEP in LAMMPS, and an anneal on PET-MAD-S 1.6, 6 runs (100 atoms): 904 to 954 s each on 4 vCPUs (AMD EPYC).", "r²SCAN+rVV10 relaxation in VASP, 6 runs (100 atoms): 637 to 1,082 s each on 16 vCPUs (AMD EPYC, Intel Xeon).", "r²SCAN response to a field in VASP, 2 runs (100 atoms): 2,117 to 2,390 s each on 16 vCPUs (AMD EPYC).", "r²SCAN+rVV10 force constants in VASP, 2 runs (100 atoms): 416 to 442 s each on 16 vCPUs (Intel Xeon).", "r²SCAN+rVV10 elastic constants in VASP, 6 runs (100 atoms): 895 to 1,852 s each on 16 vCPUs (AMD EPYC, Intel Xeon).", "HSE06 levels in VASP, 4 runs (100 atoms): 162 to 1,899 s each on 16 vCPUs (AMD EPYC, Intel Xeon).", "r²SCAN optical spectrum in VASP, 4 runs (100 atoms): 315 to 759 s each on 16 vCPUs (AMD EPYC, Intel Xeon).", "r²SCAN response to a field in VASP, with no result, 2 runs: 88 to 89 s each on 16 vCPUs (Intel Xeon)."]}